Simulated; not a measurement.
{"series": "A molecule breaks one of a surface atom's bonds (the etchant: F₂; the proton's relay: none; the surface: Si(111), with one H on each top Si atom; the site: 1; the bond: to *Si (a back bond); the atom's bonds to the solid: 3)", "what_changes": "the atom's end groups", "about": "These values are gathered from the members' own records, and the series may have further members that aren't given here. A pair of members is compared in the methods that have both. The methods disagree on it if two put it in opposite orders, each by more than any stated margin, and it's otherwise too close to tell if one is within that margin. Signs are counted likewise. A percentage is null where the mean size is within the margin. Agreement between methods doesn't show that they're right.", "quantities": [{"quantity": "the reaction energy, in eV", "methods_and_checks": ["Plane-wave PAW DFT on slabs in the DFT code, with no zero-point terms. A learned potential proposed the structures, r²SCAN+rVV10 converged them, and any other method is a single point on those. Where 17 saddles from the same search were set against experiments, mostly for small molecules on silicon and metals, r²SCAN+rVV10's energy from the gas was off by 0.38 eV on average (70% of their mean size), and too low in 16. Against seven measured activation energies of eliminations from silanes, halodisilanes and germanes in the gas, r²SCAN+rVV10 with zero-point terms was off by 0.18 eV on average (8%), and missed our mark on the changes between like reactions (0.28 eV off, or about 100% of their mean size). On those molecules ωB97M-V (7%) and CCSD(T) (5%) met our marks. The highest step of one atom's removal didn't predict the measured activation energies of eight whole etches of Si and SiO₂, and missed our mark. Three of those, all by halogens or their atoms, had a stage for which no path to a stable product was found, and the other five were off by 0.8 eV on average (about 80%). RPBE has no dispersion term, so can put a state that dispersion binds, as it does a large adsorbed molecule, far too high. The methods' agreement is therefore also counted without it."], "members": [{"member": "F", "note": "Its own record lists a doubt. A search for the etchant's first reaction there has a record of its own. In the surface after the step F74 lies 1.6 Å under Si46, where it may not get directly from the gas.", "r²SCAN+rVV10": -6.9, "HSE06-D3(BJ)": -6.61, "rev-vdW-DF2": -6.51, "RPBE": -5.71, "ωB97M-V": -7.08}, {"member": "H", "note": "Its own record lists a doubt. A search for the etchant's first reaction there has a record of its own. In the surface after the step F74 lies 1.7 Å under Si46, where it may not get directly from the gas.", "r²SCAN+rVV10": -6.52, "HSE06-D3(BJ)": -6.26, "rev-vdW-DF2": -6.19, "RPBE": -5.44, "ωB97M-V": -6.68}], "agreement": {"margin": 0.03, "all methods but RPBE": {"on_each_member's_sign": {"agree": 2, "disagree": 0}, "on_each_pair's_order": {"agree": 1, "disagree": 0}}, "all methods": {"on_each_member's_sign": {"agree": 2, "disagree": 0}, "on_each_pair's_order": {"agree": 1, "disagree": 0}}, "HSE06-D3(BJ) against r²SCAN+rVV10": {"on_each_member's_sign": {"agree": 2, "disagree": 0}, "on_each_pair's_order": {"agree": 1, "disagree": 0}, "mean_difference": 0.275, "mean_absolute_difference_as_percent_of_the_mean_size": 4.1, "mean_absolute_difference_in_changes_between_members_as_percent_of_their_mean_size": 7.9}, "rev-vdW-DF2 against r²SCAN+rVV10": {"on_each_member's_sign": {"agree": 2, "disagree": 0}, "on_each_pair's_order": {"agree": 1, "disagree": 0}, "mean_difference": 0.36, "mean_absolute_difference_as_percent_of_the_mean_size": 5.4, "mean_absolute_difference_in_changes_between_members_as_percent_of_their_mean_size": 15.8}, "ωB97M-V against r²SCAN+rVV10": {"on_each_member's_sign": {"agree": 2, "disagree": 0}, "on_each_pair's_order": {"agree": 1, "disagree": 0}, "mean_difference": -0.17, "mean_absolute_difference_as_percent_of_the_mean_size": 2.5, "mean_absolute_difference_in_changes_between_members_as_percent_of_their_mean_size": 5.3}, "RPBE against r²SCAN+rVV10": {"on_each_member's_sign": {"agree": 2, "disagree": 0}, "on_each_pair's_order": {"agree": 1, "disagree": 0}, "mean_difference": 1.13, "mean_absolute_difference_as_percent_of_the_mean_size": 16.9, "mean_absolute_difference_in_changes_between_members_as_percent_of_their_mean_size": 28.9}}}]}